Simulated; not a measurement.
{"material": "IrSi on O-terminated diamond(110)", "family": "contacts to diamond", "design": {"semiconductor": "diamond", "face": "(110)", "contact": "IrSi", "termination": "O"}, "name": "IrSi on O-terminated diamond(110)", "semiconductor": "diamond", "semiconductor_face": "(110)", "contact": "IrSi", "contact_structure": "MnP type", "contact_space_group": "Pnma", "spin": "none, so any magnetic order is left out", "terminating_element": "O", "segregated_element": null, "method": "Periodic cells of alternating semiconductor and contact, each with two interfaces and its own orientation of the contact, which takes the strain. The learned potential PET-MAD chose each cell's endings and arrangement. Our DFT code then relaxed all but the semiconductor's middle in r²SCAN (PAW, 480 eV). A barrier joins r²SCAN's Fermi level to the bulk's HSE06 band edges through the electrostatic potential in that middle, with spin–orbit coupling in the valence edge. It and the interface energy are means of the cell's two interfaces. The interface energy is against the bulk semiconductor and the strained contact, whose strain energy is the learned potential's, at the chemical potentials given, which are in the middle of any range that is left free, and against the pure element for any added atoms. That with no reservoir has each cell at the potentials that favour it least, of those that the two crystals allow. A relaxation has settled once its forces are under 0.12 eV/Å and the next step promises under 0.03 eV, or once they are under 0.35 eV/Å and two steps have gained under 0.03 eV.", "check_against_measurements": {"summary": "This method failed its comparison with measurements on such contacts. Against published hole barriers of 38 contacts on bare or terminated diamond, it was 0.62 eV off (root mean square), and 0.31 eV too high on average. The difference between two contacts or terminations was 0.66 eV off, which ties with the 0.67 eV of predicting none. Compounds and interface energies are unchecked. That comparison came before terminated faces were made to keep their order, and a rerun of most of those cases was no better. The calculated gap is 5.30 eV, against a measured 5.47 (as quoted by Baumann and Nemanich, Journal of Applied Physics 83, 2072, 1998). So these values are this method's, and aren't known to be a real contact's.", "properties": {}}, "notes": ["with one cell, the barrier is that of the arrangement found, and another search could give a different one", "every interface is clean and at 0 K; the search lets the outer 3 to 4 Å of each crystal mix, which for a reactive metal can take up most or all of the contact, as that may be only 11 Å thick", "the search is short and can miss the lowest arrangement, and the barriers have no image lowering or band bending", "the k-mesh is shifted to leave out the zone's centre, so states at a band's very edge aren't sampled; a negative barrier means that the Fermi level lies in the band, and its size is rough", "VASP supplied the band edges' small steps from the k-mesh to the true extrema, and the spin–orbit shift", "each face has one terminating atom for each of its outer atoms, and the search favoured arrangements that keep that layer on it under the contact"], "caution": "Some of these results are doubtful; see the notes after them.", "electron_barrier_eV": 3.51, "hole_barrier_eV": 1.79, "hse06_band_gap_eV": 5.3, "interface_energy_J_per_m2": 0.56, "interface_energy_with_no_reservoir_J_per_m2": 0.89, "values_are": "means over the cells", "cells_without_a_result": 0, "barrier_standard_error_eV": 0.52, "barrier_standard_error_is": "from the 0.52 eV by which such a contact's cells usually scatter", "chemical_potentials_against_the_elements_eV": {"C": 0.0, "Ir": -0.73, "Si": -0.73}, "cells": [{"contact_face": "(101)", "contact_strains_percent": [4.2, -5.2], "area_angstrom2": 53.8, "formula": "C156Ir25O24Si28", "electron_barrier_eV": 3.51, "hole_barrier_eV": 1.79, "interface_energy_J_per_m2": 0.56, "rough_electron_barriers_at_the_semiconductors_upper_and_lower_faces_from_the_field_in_its_middle_eV": [3.16, 3.85], "k_mesh": [4, 4, 1], "largest_force_eV_per_angstrom": 0.291, "relaxation_settled": true, "thickest_mixed_layer_angstrom": 0.0, "contact_atoms": 53, "contact_atoms_over_3.6_angstrom_from_the_semiconductors": 42, "structure_from_the_learned_potential": {"lattice_angstrom": [[5.035, 3.561, 0.0], [-5.035, 7.121, 0.0], [-0.954, -4.207, 33.078]], "species": ["Si", "Si", "Si", "Si", "Ir", "Ir", "Ir", "Ir", "Ir", "Ir", "Ir", "Ir", "Si", "Si", "Si", "Si", "O", "O", "O", "O", "O", "O", "O", "O", "O", "O", "O", "O", "C", "C", "C", "C", "C", "C", "C", "C", "C", "C", "C", "C", "C", "C", "C", "C", "C", "C", "C", "C", "C", "C", "C", "C", "C", "C", "C", "C", "C", "C", "C", "C", "C", "C", "C", "C", "C", "C", "C", "C", "C", "C", "C", "C", "C", "C", "C", "C", "C", "C", "C", "C", "C", "C", "C", "C", "C", "C", "C", "C", "C", "C", "C", "C", "C", "C", "C", "C", "C", "C", "C", "C", "C", "C", "C", "C", "C", "C", "C", "C", "C", "C", "C", "C", "C", "C", "C", "C", "C", "C", "C", "C", "C", "C", "C", "C", "C", "C", "C", "C", "C", "C", "C", "C", "C", "C", "C", "C", "C", "C", "C", "C", "C", "C", "C", "C", "C", "C", "C", "C", "C", "C", "C", "C", "C", "C", "C", "C", "C", "C", "C", "C", "C", "C", "C", "C", "C", "C", "C", "C", "C", "C", "C", "C", "C", "C", "C", "C", "C", "C", "C", "C", "C", "C", "C", "C", "O", "O", "O", "O", "O", "O", "O", "O", "O", "O", "O", "O", "Si", "Si", "Si", "Si", "Ir", "Si", "Si", "Ir", "Ir", "Ir", "Si", "Si", "Ir", "Ir", "Ir", "Ir", "Ir", "Si", "Si", "Si", "Si", "Si", "Si", "Si", "Si", "Ir", "Ir", "Ir", "Ir", "Ir", "Ir", "Ir", "Ir", "Si", "Si", "Si", "Si"], "cartesian_positions_angstrom": [[-0.111, 2.556, -12.524], [2.376, 4.314, -12.513], [-0.433, 8.423, -12.02], [-3.039, 6.546, -11.985], [1.05, 6.265, -11.998], [-1.537, 4.448, -11.982], [2.226, 1.91, -11.668], [4.716, 3.776, -11.636], [-1.291, 6.912, -10.512], [1.227, 8.566, -10.42], [2.048, 4.478, -10.254], [-0.139, 2.841, -10.228], [2.634, 6.737, -9.736], [-2.434, 8.631, -9.21], [-0.289, 0.686, -9.123], [0.164, 5.52, -9.096], [-0.116, 9.898, -8.419], [2.501, 2.953, -8.404], [-1.119, 4.986, -8.187], [-2.753, 6.41, -8.18], [1.164, 1.144, -8.22], [-0.067, 3.087, -8.2], [-3.408, 5.083, -8.201], [2.578, 6.716, -8.101], [0.272, 6.874, -8.046], [1.251, 4.768, -7.99], [-1.522, 8.062, -7.936], [3.718, 4.651, -7.938], [-0.052, 9.674, -7.013], [2.487, 2.645, -6.972], [-0.005, 2.636, -6.93], [1.231, 1.772, -6.923], [-1.19, 5.417, -6.898], [2.544, 6.218, -6.854], [-1.327, 8.862, -6.855], [-3.772, 5.352, -6.828], [0.068, 6.282, -6.816], [-2.512, 6.192, -6.805], [3.782, 5.355, -6.814], [1.284, 5.368, -6.79], [-3.795, 7.983, -5.695], [-0.024, 10.674, -5.721], [2.512, 3.576, -5.696], [-1.236, 4.455, -5.679], [0.011, 3.581, -5.682], [-2.498, 3.581, -5.657], [1.265, 7.989, -5.647], [-2.522, 7.145, -5.647], [3.777, 4.442, -5.638], [0.008, 7.152, -5.622], [-1.272, 8.013, -5.616], [1.271, 4.443, -5.627], [1.254, 1.772, -4.42], [-1.252, 5.348, -4.407], [2.512, 2.662, -4.423], [-3.778, 5.345, -4.402], [-0.002, 9.789, -4.428], [0.009, 2.669, -4.418], [-1.265, 8.905, -4.394], [-2.524, 6.228, -4.399], [3.788, 5.334, -4.39], [2.532, 6.228, -4.398], [0.004, 6.234, -4.39], [1.267, 5.343, -4.385], [-2.518, 7.121, -3.147], [1.259, 8.011, -3.147], [2.518, 3.561, -3.147], [-3.777, 8.011, -3.147], [0.0, 3.561, -3.147], [3.777, 4.451, -3.147], [0.0, 7.121, -3.147], [-1.259, 4.451, -3.147], [0.0, 0.0, -3.147], [-1.259, 8.011, -3.147], [-2.518, 3.561, -3.147], [1.259, 4.451, -3.147], [-1.259, 8.902, -1.888], [-2.518, 6.231, -1.888], [3.777, 5.341, -1.888], [2.518, 2.67, -1.888], [1.259, 5.341, -1.888], [0.0, 2.67, -1.888], [-3.777, 5.341, -1.888], [0.0, 6.231, -1.888], [1.259, 1.78, -1.888], [0.0, 9.792, -1.888], [-1.259, 5.341, -1.888], [2.518, 6.231, -1.888], [0.0, 0.0, -0.629], [-1.259, 8.011, -0.629], [0.0, 3.561, -0.629], [3.777, 4.451, -0.629], [-2.518, 3.561, -0.629], [1.259, 4.451, -0.629], [-2.518, 7.121, -0.629], [1.259, 8.011, -0.629], [2.518, 3.561, -0.629], [1.259, 0.89, -0.629], [0.0, 7.121, -0.629], [-1.259, 4.451, -0.629], [1.259, 1.78, 0.629], [0.0, 9.792, 0.629], [1.259, 5.341, 0.629], [0.0, 2.67, 0.629], [-1.259, 5.341, 0.629], [2.518, 6.231, 0.629], [-1.259, 8.902, 0.629], [-2.518, 6.231, 0.629], [-1.259, 1.78, 0.629], [2.518, 2.67, 0.629], [-3.777, 5.341, 0.629], [0.0, 6.231, 0.629], [2.518, 3.561, 1.888], [1.259, 0.89, 1.888], [-2.518, 3.561, 1.888], [1.259, 4.451, 1.888], [0.0, 7.121, 1.888], [-1.259, 4.451, 1.888], [0.0, 0.0, 1.888], [-1.259, 8.011, 1.888], [0.0, 3.561, 1.888], [3.777, 4.451, 1.888], [-2.518, 7.121, 1.888], [1.259, 8.011, 1.888], [-1.259, 1.78, 3.147], [2.518, 2.67, 3.147], [-1.259, 5.341, 3.147], [2.518, 6.231, 3.147], [-3.777, 5.341, 3.147], [0.0, 6.231, 3.147], [1.259, 1.78, 3.147], [0.0, 9.792, 3.147], [1.259, 5.341, 3.147], [0.0, 2.67, 3.147], [-1.259, 8.902, 3.147], [-2.518, 6.231, 3.147], [1.261, 4.451, 4.399], [0.001, 3.561, 4.398], [-0.01, 7.115, 4.405], [2.525, 3.562, 4.393], [1.253, 8.002, 4.407], [-1.265, 4.444, 4.403], [-2.523, 7.116, 4.409], [-1.262, 8.008, 4.408], [-2.522, 3.556, 4.415], [3.779, 4.45, 4.413], [0.005, 0.002, 4.403], [-3.772, 8.016, 4.413], [1.259, 5.345, 5.648], [-0.013, 6.218, 5.653], [0.008, 2.671, 5.653], [-2.53, 6.223, 5.662], [1.249, 8.89, 5.665], [2.536, 2.69, 5.645], [-1.277, 5.327, 5.659], [0.001, 9.796, 5.652], [1.276, 1.798, 5.675], [2.519, 6.221, 5.69], [-1.242, 1.79, 5.687], [-1.259, 8.907, 5.672], [1.247, 4.424, 6.878], [0.001, 3.561, 6.891], [-0.026, 7.12, 6.9], [2.548, 3.603, 6.873], [1.242, 7.978, 6.948], [-2.516, 7.142, 6.9], [-1.29, 4.394, 6.921], [0.022, 0.036, 6.883], [-1.256, 8.004, 6.956], [2.485, 7.094, 6.973], [-3.75, 8.023, 6.954], [3.816, 4.47, 6.967], [1.178, 5.298, 8.072], [-0.06, 6.183, 8.072], [-3.793, 5.383, 8.134], [-1.333, 5.332, 8.073], [0.069, 2.731, 8.127], [-2.546, 6.234, 8.106], [2.584, 2.737, 8.062], [0.031, 9.822, 8.066], [1.334, 1.9, 8.176], [-1.221, 8.976, 8.178], [2.459, 6.113, 8.254], [-1.185, 1.878, 8.335], [2.663, 3.544, 9.156], [-2.498, 6.938, 9.23], [1.159, 8.537, 9.459], [-0.108, 6.78, 9.29], [0.181, 3.435, 9.366], [0.879, 4.7, 9.391], [0.071, 10.55, 9.169], [-1.44, 4.796, 9.428], [2.218, 6.429, 9.556], [-1.182, 8.673, 9.565], [-1.034, 1.684, 9.77], [1.449, 1.677, 9.649], [-2.814, 4.203, 10.39], [-0.412, 5.7, 10.432], [2.824, 2.477, 10.398], [0.231, 0.846, 10.422], [-2.985, 6.429, 11.203], [0.396, 9.367, 12.614], [-1.908, 7.609, 12.732], [3.12, 2.898, 12.62], [-0.388, 5.539, 12.676], [-2.995, 3.798, 12.699], [1.869, 4.988, 12.636], [-0.736, 3.19, 12.656], [0.5, 1.201, 12.764], [-3.173, 6.496, 14.579], [-0.547, 8.343, 14.576], [0.813, 3.717, 14.557], [-1.753, 1.953, 14.592], [2.133, 1.739, 14.843], [-0.398, 0.027, 14.857], [-0.632, 5.712, 15.166], [-3.145, 3.933, 15.207], [-0.776, 3.285, 16.358], [1.713, 5.058, 16.366], [-3.628, 7.261, 16.886], [-1.117, 9.067, 16.906], [-2.16, 5.232, 16.918], [0.32, 7.01, 16.914], [1.573, 2.578, 17.069], [-0.944, 0.82, 17.09], [-0.902, 3.441, 18.79], [1.6, 5.211, 18.79], [-2.041, 7.696, 18.727], [-4.548, 5.909, 18.728], [-0.683, 5.788, 19.037], [-3.19, 3.988, 19.062], [1.556, 2.607, 19.416], [-0.973, 0.836, 19.463]]}, "structure_relaxed_in_r2scan": {"lattice_angstrom": [[5.035, 3.561, 0.0], [-5.035, 7.121, 0.0], [-0.965, -4.194, 33.055]], "species": ["Si", "Si", "Si", "Si", "Ir", "Ir", "Ir", "Ir", "Ir", "Ir", "Ir", "Ir", "Si", "Si", "Si", "Si", "O", "O", "O", "O", "O", "O", "O", "O", "O", "O", "O", "O", "C", "C", "C", "C", "C", "C", "C", "C", "C", "C", "C", "C", "C", "C", "C", "C", "C", "C", "C", "C", "C", "C", "C", "C", "C", "C", "C", "C", "C", "C", "C", "C", "C", "C", "C", "C", "C", "C", "C", "C", "C", "C", "C", "C", "C", "C", "C", "C", "C", "C", "C", "C", "C", "C", "C", "C", "C", "C", "C", "C", "C", "C", "C", "C", "C", "C", "C", "C", "C", "C", "C", "C", "C", "C", "C", "C", "C", "C", "C", "C", "C", "C", "C", "C", "C", "C", "C", "C", "C", "C", "C", "C", "C", "C", "C", "C", "C", "C", "C", "C", "C", "C", "C", "C", "C", "C", "C", "C", "C", "C", "C", "C", "C", "C", "C", "C", "C", "C", "C", "C", "C", "C", "C", "C", "C", "C", "C", "C", "C", "C", "C", "C", "C", "C", "C", "C", "C", "C", "C", "C", "C", "C", "C", "C", "C", "C", "C", "C", "C", "C", "C", "C", "C", "C", "C", "C", "O", "O", "O", "O", "O", "O", "O", "O", "O", "O", "O", "O", "Si", "Si", "Si", "Si", "Ir", "Si", "Si", "Ir", "Ir", "Ir", "Si", "Si", "Ir", "Ir", "Ir", "Ir", "Ir", "Si", "Si", "Si", "Si", "Si", "Si", "Si", "Si", "Ir", "Ir", "Ir", "Ir", "Ir", "Ir", "Ir", "Ir", "Si", "Si", "Si", "Si"], "cartesian_positions_angstrom": [[-0.139, 2.624, -12.541], [2.356, 4.368, -12.514], [-0.451, 8.477, -12.0], [-3.064, 6.567, -11.969], [1.083, 6.356, -11.99], [-1.627, 4.464, -11.976], [2.205, 1.92, -11.695], [4.717, 3.842, -11.647], [-1.311, 6.946, -10.522], [1.194, 8.62, -10.405], [2.072, 4.486, -10.254], [-0.132, 2.856, -10.252], [2.635, 6.774, -9.746], [-2.416, 8.603, -9.188], [-0.302, 0.69, -9.12], [0.188, 5.483, -9.098], [-0.124, 9.895, -8.412], [2.504, 2.938, -8.401], [-1.143, 5.014, -8.24], [-2.809, 6.397, -8.189], [1.154, 1.15, -8.218], [-0.072, 3.11, -8.158], [-3.408, 5.058, -8.172], [2.621, 6.7, -8.116], [0.29, 6.854, -8.076], [1.261, 4.742, -7.972], [-1.51, 8.03, -7.908], [3.727, 4.641, -7.912], [-0.056, 9.677, -7.001], [2.488, 2.631, -6.967], [-0.004, 2.642, -6.916], [1.23, 1.77, -6.913], [-1.204, 5.419, -6.922], [2.552, 6.221, -6.863], [-1.326, 8.856, -6.85], [-3.777, 5.35, -6.821], [0.06, 6.277, -6.829], [-2.524, 6.197, -6.811], [3.779, 5.348, -6.797], [1.28, 5.375, -6.792], [-3.793, 7.986, -5.692], [-0.026, 10.675, -5.716], [2.504, 3.573, -5.701], [-1.229, 4.453, -5.694], [0.012, 3.573, -5.677], [-2.496, 3.589, -5.668], [1.26, 7.991, -5.649], [-2.522, 7.144, -5.654], [3.772, 4.435, -5.63], [0.003, 7.15, -5.628], [-1.274, 8.016, -5.61], [1.265, 4.446, -5.629], [1.249, 1.776, -4.419], [-1.252, 5.346, -4.415], [2.511, 2.664, -4.423], [-3.775, 5.344, -4.404], [-0.001, 9.787, -4.426], [-0.002, 2.667, -4.413], [-1.264, 8.906, -4.39], [-2.519, 6.231, -4.404], [3.777, 5.333, -4.39], [2.527, 6.234, -4.404], [0.002, 6.232, -4.396], [1.264, 5.343, -4.389], [-2.518, 7.121, -3.147], [1.259, 8.011, -3.147], [2.518, 3.561, -3.147], [-3.777, 8.011, -3.147], [0.0, 3.561, -3.147], [3.777, 4.451, -3.147], [0.0, 7.121, -3.147], [-1.259, 4.451, -3.147], [0.0, 0.0, -3.147], [-1.259, 8.011, -3.147], [-2.518, 3.561, -3.147], [1.259, 4.451, -3.147], [-1.259, 8.902, -1.888], [-2.518, 6.231, -1.888], [3.777, 5.341, -1.888], [2.518, 2.67, -1.888], [1.259, 5.341, -1.888], [0.0, 2.67, -1.888], [-3.777, 5.341, -1.888], [0.0, 6.231, -1.888], [1.259, 1.78, -1.888], [0.0, 9.792, -1.888], [-1.259, 5.341, -1.888], [2.518, 6.231, -1.888], [0.0, 0.0, -0.629], [-1.259, 8.011, -0.629], [0.0, 3.561, -0.629], [3.777, 4.451, -0.629], [-2.518, 3.561, -0.629], [1.259, 4.451, -0.629], [-2.518, 7.121, -0.629], [1.259, 8.011, -0.629], [2.518, 3.561, -0.629], [1.259, 0.89, -0.629], [0.0, 7.121, -0.629], [-1.259, 4.451, -0.629], [1.259, 1.78, 0.629], [0.0, 9.792, 0.629], [1.259, 5.341, 0.629], [0.0, 2.67, 0.629], [-1.259, 5.341, 0.629], [2.518, 6.231, 0.629], [-1.259, 8.902, 0.629], [-2.518, 6.231, 0.629], [-1.259, 1.78, 0.629], [2.518, 2.67, 0.629], [-3.777, 5.341, 0.629], [0.0, 6.231, 0.629], [2.518, 3.561, 1.888], [1.259, 0.89, 1.888], [-2.518, 3.561, 1.888], [1.259, 4.451, 1.888], [0.0, 7.121, 1.888], [-1.259, 4.451, 1.888], [0.0, 0.0, 1.888], [-1.259, 8.011, 1.888], [0.0, 3.561, 1.888], [3.777, 4.451, 1.888], [-2.518, 7.121, 1.888], [1.259, 8.011, 1.888], [-1.259, 1.78, 3.147], [2.518, 2.67, 3.147], [-1.259, 5.341, 3.147], [2.518, 6.231, 3.147], [-3.777, 5.341, 3.147], [0.0, 6.231, 3.147], [1.259, 1.78, 3.147], [0.0, 9.792, 3.147], [1.259, 5.341, 3.147], [0.0, 2.67, 3.147], [-1.259, 8.902, 3.147], [-2.518, 6.231, 3.147], [1.257, 4.449, 4.398], [-0.002, 3.558, 4.401], [-0.004, 7.12, 4.404], [2.522, 3.561, 4.395], [1.258, 8.007, 4.413], [-1.264, 4.446, 4.405], [-2.517, 7.12, 4.403], [-1.257, 8.012, 4.411], [-2.522, 3.556, 4.417], [3.779, 4.45, 4.412], [0.004, 0.001, 4.401], [-3.772, 8.012, 4.411], [1.251, 5.341, 5.65], [-0.013, 6.227, 5.654], [-0.0, 2.667, 5.656], [-2.522, 6.233, 5.657], [1.259, 8.897, 5.675], [2.534, 2.682, 5.643], [-1.274, 5.329, 5.662], [0.009, 9.8, 5.652], [1.27, 1.795, 5.674], [2.509, 6.219, 5.688], [-1.254, 1.79, 5.69], [-1.25, 8.911, 5.675], [1.25, 4.426, 6.881], [-0.003, 3.565, 6.885], [-0.023, 7.121, 6.908], [2.545, 3.592, 6.867], [1.244, 7.979, 6.961], [-2.517, 7.136, 6.901], [-1.292, 4.4, 6.926], [0.018, 0.027, 6.884], [-1.259, 8.003, 6.957], [2.487, 7.09, 6.971], [-3.754, 8.017, 6.954], [3.811, 4.465, 6.968], [1.182, 5.3, 8.078], [-0.055, 6.184, 8.079], [-3.794, 5.381, 8.153], [-1.327, 5.342, 8.077], [0.065, 2.74, 8.128], [-2.54, 6.24, 8.108], [2.577, 2.728, 8.058], [0.025, 9.818, 8.074], [1.323, 1.894, 8.174], [-1.229, 8.97, 8.186], [2.463, 6.12, 8.258], [-1.188, 1.874, 8.339], [2.656, 3.539, 9.147], [-2.488, 6.955, 9.214], [1.174, 8.574, 9.49], [-0.092, 6.796, 9.288], [0.159, 3.456, 9.35], [0.882, 4.697, 9.393], [0.072, 10.585, 9.14], [-1.428, 4.834, 9.442], [2.229, 6.465, 9.548], [-1.188, 8.689, 9.576], [-1.058, 1.692, 9.768], [1.43, 1.677, 9.645], [-2.785, 4.225, 10.41], [-0.407, 5.744, 10.461], [2.797, 2.479, 10.405], [0.195, 0.848, 10.433], [-3.044, 6.49, 11.202], [0.416, 9.356, 12.65], [-1.91, 7.649, 12.695], [3.149, 2.914, 12.641], [-0.368, 5.583, 12.705], [-2.994, 3.787, 12.726], [1.877, 5.003, 12.682], [-0.723, 3.232, 12.673], [0.54, 1.244, 12.812], [-3.125, 6.519, 14.575], [-0.56, 8.317, 14.556], [0.797, 3.764, 14.591], [-1.755, 1.98, 14.622], [2.128, 1.772, 14.827], [-0.374, 0.037, 14.85], [-0.63, 5.74, 15.221], [-3.147, 3.968, 15.233], [-0.792, 3.322, 16.365], [1.709, 5.102, 16.372], [-3.644, 7.303, 16.869], [-1.124, 9.111, 16.879], [-2.189, 5.284, 16.937], [0.311, 7.073, 16.938], [1.57, 2.602, 17.039], [-0.939, 0.834, 17.097], [-0.905, 3.497, 18.773], [1.578, 5.248, 18.772], [-2.076, 7.767, 18.721], [-4.569, 5.971, 18.744], [-0.704, 5.848, 19.06], [-3.194, 4.022, 19.061], [1.532, 2.65, 19.364], [-1.004, 0.9, 19.507]]}}], "notes_on_the_results": {"notes": ["the search could add or remove atoms at the chemical potentials given, as if from a reservoir, and the interface energy includes what that gained; had the two crystals been their only source, with pure elements left over, the same cells would give 0.89 J/m², or less if those elements reacted in turn", "the learned potential has this contact's own cell up to 5% from r²SCAN's, so its choice of cells, and the strain energy that the interface energy rests on, are less sure"]}, "run_times": ["structure search with the learned potential PET-MAD (233 atoms): 2,060 s on 16 vCPUs (AMD EPYC).", "r²SCAN relaxation in our DFT code (233 atoms): 552 s on 16 vCPUs (Intel Xeon).", "r²SCAN single point in our DFT code (233 atoms): 1,516 s on 16 vCPUs (Intel Xeon)."]}